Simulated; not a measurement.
{"formula": "C6H16I2N2Pd", "space_group": "C2/c", "property": "spin–orbit splittings at the band edges", "method": {"name": "r²SCAN with spin–orbit coupling", "program": "dft", "known_error": "In our tests on 11 semiconductors with no atom heavier than tellurium, r²SCAN's split-off energies were typically 5% under the measured ones (in Carrier and Wei, arXiv:cond-mat/0403409), while its gaps are usually too narrow, and its spin splittings have had only one test against measurement (Sakano et al., arXiv:1205.3005)."}, "notes": ["The bands, and so the gap, were made self-consistent with spin–orbit coupling, with no atom moved.", "The crystal has an inversion, which with time reversal keeps every level twofold, so no band's spins are split."], "caution": "The crystal's structure or ground state is in some doubt; see the notes after the results.", "values": {"r²SCAN_gap_without_the_coupling_eV": 1.91, "r²SCAN_gap_with_the_coupling_eV": 1.81, "valence_top_at": "Γ", "conduction_bottom_at": "Γ", "valence_spin_splitting_meV": 0, "valence_spin_splitting_coefficient_α_eV_Å": 0, "conduction_spin_splitting_meV": 0, "conduction_spin_splitting_coefficient_α_eV_Å": 0}, "structure": {"cell": {"a": 7.847, "b": 14.751, "c": 10.377, "beta": 106.82}, "sites": [["N", "8f", 0.1696, 0.0881, 0.3507], ["H", "8f", 0.0236, 0.1722, 0.1084], ["H", "8f", 0.0949, 0.3466, 0.661], ["H", "8f", 0.1027, 0.4669, 0.6848], ["H", "8f", 0.1431, 0.2311, 0.3409], ["H", "8f", 0.1306, 0.0692, 0.542], ["H", "8f", 0.171, 0.4796, 0.4783], ["H", "8f", 0.1854, 0.3603, 0.4597], ["H", "8f", 0.2267, 0.3945, 0.8153], ["Pd", "4e", 0, 0.9809, 0.25], ["C", "8f", 0.0573, 0.171, 0.3218], ["C", "8f", 0.1792, 0.4043, 0.7067], ["C", "8f", 0.2401, 0.0785, 0.4981], ["I", "8f", 0.2174, 0.1461, 0.8746]], "relaxed_in": "r²SCAN+rVV10", "starting_structure": "a measured one from the Crystallography Open Database"}, "ground_state": {"method": "r²SCAN+rVV10", "program": "dft", "energy_above_hull_meV_per_atom": 138, "magnetic_order": "none"}, "notes_on_the_results": {"notes": ["Without the coupling, neither edge is a threefold level that lies clear of the other bands, so no split-off energy is given.", "The remaining notes are on the crystal's structure and ground state.", "In our tests on crystals of molecules, so narrow a gap in r²SCAN+rVV10 was typically 25 to 40% narrower than HSE06's."]}, "run_times": {"this_property": ["r²SCAN single point, 2 runs (54 atoms): 14 s (18 k-points) and 25 s (80 k-points) on 16 vCPUs (Intel Xeon).", "r²SCAN single point with band energies, 2 runs (54 atoms, 18 k-points): 12 s (bands at 5 k-points) and 19 s (bands at 52 k-points) on 16 vCPUs (Intel Xeon).", "r²SCAN+SOC single point with band energies (54 atoms, 18 k-points, with a search for the band edges over many further k-points): 36 s on 16 vCPUs (Intel Xeon).", "Together these used 28 vCPU-minutes."]}}